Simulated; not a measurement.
{"formula": "RbKEu2Bi2", "space_group": "P4mm", "property": "band gap", "method": {"name": "HSE06, without phonons or spin–orbit coupling", "program": "our DFT code", "known_error": "In our tests on three rock-salt chalcogenides of divalent europium, HSE06's gap was 1 to 1.5 eV narrower than the measured one, and we have no test on its other compounds."}, "notes": ["The least direct gap is taken within one spin.", "With divalent europium this gap depends on the code: VASP's is usually about 0.3 eV narrower than our DFT code's.", "Spin–orbit coupling, which is left out, may narrow or close this gap.", "In our tests on 266 insulators with bismuth, it took 0.45 eV off the gap in the median, and up to 1.7.", "HSE06 with spin–orbit coupling isn't set up here for magnets.", "The remaining notes are on the crystal's structure and ground state.", "r²SCAN can make the volume of a compound of divalent Eu 5% too small.", "r²SCAN puts europium's filled 4f states too high, so the real gap may be much wider than r²SCAN's.", "r²SCAN+rVV10 can choose the wrong magnetic order, or give one to a crystal that really has none."], "caution": "The crystal's structure or ground state is in some doubt; see the notes after the results.", "values": {"band_gap_eV": 1.19, "gap_type": "between opposite spins", "valence_top_at": "M", "conduction_bottom_at": "Γ", "least_direct_gap_eV": 1.24, "least_direct_gap_at": "Γ", "band_gap_with_spin_orbit_eV": null}, "structure": {"cell": {"a": 5.51, "c": 8.652}, "sites": [["Rb", "1a", 0, 0, 0], ["K", "1b", 0.5, 0.5, 0.2622], ["Eu", "2c", 0.5, 0, 0.632], ["Bi", "1a", 0, 0, 0.4209], ["Bi", "1b", 0.5, 0.5, 0.8456]], "relaxed_in": "r²SCAN+rVV10", "starting_structure": "a calculated one from the Open Quantum Materials Database"}, "ground_state": {"method": "r²SCAN+rVV10", "program": "our DFT code", "energy_above_hull_meV_per_atom": 42, "band_gap_eV": 0.2, "band_gap_with_spin_orbit_eV": 0.0, "magnetic_order": "ferromagnetic", "kind_of_order_is_decided_in_this_method": false}, "notes_on_the_results": {"notes": ["The valence top is in the majority spin, and the conduction bottom in the other.", "The remaining notes are on the crystal's structure and ground state.", "The magnetic order is undecided, since the lowest states are too close to rank with confidence.", "The gap depends on the order: in r²SCAN+rVV10 and on the same k-points, another state, with opposed spins and no net moment, has a gap that is 0.10 eV wider."]}, "run_times": {"this_property": ["Our DFT code, HSE06 single point with band energies (6 atoms, 32 k-points, bands at 2 k-points, spin-polarised): 27 s on 16 vCPUs (AMD EPYC)."]}}